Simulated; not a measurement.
{"step": "HCHO* → CH2* + O*", "face": "tetragonal WSi₂(112)", "about": "Part of a network of reactions for the thermal atomic layer deposition of WSi2 on itself. The slab was cut from the crystal at rev-vdW-DF2's lattice (a = 3.226, c = 7.858 Å), and is 8.4 Å thick, with its lowest 57% of atoms held and Si outermost. In rev-vdW-DF2 it had the lowest surface energy of 19 endings of 9 low-index faces that aren't polar, each in its smallest cell, at chemical potentials midway between those of the film's equilibria with its two neighbouring solids. In rev-vdW-DF2's tests of this slab with Cl, CO and an adatom, a finer k-mesh than the energies' moved an energy of adsorption by up to 0.005 eV (0.3%), a wider cell (where the site was the same) by 0.04 eV (2.4%), and more held layers by 0.09 eV (5.5%), where the percentages are of those energies' mean size. Its outer atoms shift off their symmetric places, in patterns that lie within 0.02 eV a cell of one another. The film is taken to be this form of the crystal, though it may grow in another, or be amorphous.", "method": "Plane-wave PAW DFT in our DFT code. rev-vdW-DF2 made the structures and vibrations, from starts that learned potentials proposed, and r²SCAN+rVV10, optB88-vdW and RPBE are single points on those structures. optB88-vdW is close kin to rev-vdW-DF2, so their agreement shows little, and RPBE has no dispersion, so it binds large fragments too weakly. A star marks what is adsorbed. Each fragment is alone in its cell on a clean face, where a film that grows is crowded and rough. Energies are electronic, with no zero-point energy unless they say so. The slab is W24Si60, with its lowest 48 atoms held, in a cell of 1.24 nm² by 25 Å, with a dipole correction. Its k-mesh is 2×2 shifted for structures and 3×3 for energies, which are extrapolated from a Gaussian smearing of 0.2 eV. Each energy had a search for lower electronic states. rev-vdW-DF2's also tested for a magnet, and the other methods have spin only where it found one. Wavenumbers are with the slab held still, so by the reduced mass the stretch of a bond to one of its atoms is too low, by up to about half where that atom is much the lighter. Reactants and products are each at their lowest found, and apart, from runs that aren't among those timed here. Free molecules and solids were relaxed in rev-vdW-DF2 too, in cells and meshes of their own, and each method has one cutoff for them and the slab. Atoms count as bonded within 1.22 times the sum of their covalent radii plus 0.1 Å, and hollows of different stacking aren't told apart.", "search": "The learned potential PET-MAD began 18 scans and 40 guesses with the bonds half made, and refined the lowest, which it also tried at 24 other places. Another learned potential climbed from 32 copies of the lowest tops. DFT tried 2 of the lowest paths, and a lower one may exist. Moves between sites and conformers are taken to be faster than the step. One calculator jumped between all these structures, which is the likely cause of any warning on its trajectory's energy.", "known_errors": ["Against 15 barriers of small molecules on Ru, Rh, Ir and NiAl, derived from measurements (three are those of functionals that match molecular beams, one of them RPBE), the mean absolute error was 0.41 eV (46% of the mean size) in rev-vdW-DF2, 0.50 (55%) in r²SCAN+rVV10, 0.35 (39%) in optB88-vdW and 0.16 (18%) in RPBE. On average rev-vdW-DF2 put the 7 from the gas 0.56 eV (77%) too low, the 5 splittings on the surface 0.29 eV (31%) too low and the 3 recombinations 0.28 eV (22%) too high. In rev-vdW-DF2, 29 differences between them of over 0.2 eV (0.87 on average) were 58% off, and 86% had the right sign. So rev-vdW-DF2 missed our pass mark (0.2 eV and 25%, with differences under 50% off and 85% right in sign). RPBE met it. Trends between faces are barely tested. No measured case had a halogen, a precursor or a large ligand, or was on Mo or a silicide.", "A random 162 steps were searched again on PET-MAD alone, about three times as hard and from another seed. In rev-vdW-DF2 its top was over 0.1 eV lower (about 14% of a typical barrier) in 24, and that much higher in 11. Only 10 of the lower ones were converged saddles that lead to the products, and those were at most 0.5 eV lower.", "As a test of the program alone, VASP made r²SCAN+rVV10 single points on the same structures for 1099 steps of smaller fragments without spin. Its barriers differed from our DFT code's by a mean 0.004 eV (0.6% of their mean size), and by at most 0.03."], "outcome": "The top is a saddle that was converged on DFT's forces, with a negative curvature along its mode. DFT relaxations from its two sides gave the structures before and after it. Those could stop at 0.05 eV/Å, so either may be a shelf and no true minimum.", "top_above_the_reactants_eV": {"rev-vdW-DF2": 0.81, "r²SCAN+rVV10": 0.9, "optB88-vdW": 0.78, "RPBE": 0.91, "range": "0.13 eV, 15% of their mean size (0.12 eV without RPBE)"}, "top_above_the_free_molecule_eV": {"rev-vdW-DF2": -1.06, "r²SCAN+rVV10": -1.2, "optB88-vdW": -1.12, "RPBE": -0.36, "range": "0.84 eV, 90% of their mean size (0.14 eV without RPBE)", "signs": "agree"}, "reaction_energy_eV": {"rev-vdW-DF2": -0.87, "r²SCAN+rVV10": -1.07, "optB88-vdW": -0.89, "RPBE": -0.73, "range": "0.34 eV, 38% of their mean size (0.20 eV without RPBE)", "signs": "agree"}, "rates": {"about": "By transition-state theory, at kT/h over the highest in free energy of the top and the two sides, with no tunnelling, diffusion or count of equivalent paths. Where two fragments meet, a constant is per site, and is to be multiplied by both coverages. The adsorbate's atoms vibrate harmonically on a rigid slab, with imaginary modes and those under 50 cm⁻¹ raised to that, which understates the entropy of what is loosely bound.", "°C": [200, 300, 400], "forward": {"rev-vdW-DF2_zero_point_change_to_the_top_eV": -0.09, "rev-vdW-DF2_prefactor_over_the_top_at_300_°C_per_s": "8.2e+12", "log10_rate_constant_per_s": {"rev-vdW-DF2": [5.1, 6.5, 7.5], "r²SCAN+rVV10": [4.2, 5.8, 6.9], "optB88-vdW": [5.5, 6.9, 7.8], "RPBE": [4.1, 5.7, 6.8], "range": [1.4, 1.2, 1.0], "range_without_RPBE": [1.3, 1.1, 0.9]}}, "backward": {"rev-vdW-DF2_zero_point_change_to_the_top_eV": -0.04, "rev-vdW-DF2_prefactor_over_the_top_at_300_°C_per_s": "1.2e+13", "log10_rate_constant_per_s": {"rev-vdW-DF2": [-4.5, -1.4, 0.8], "r²SCAN+rVV10": [-7.6, -3.9, -1.3], "optB88-vdW": [-4.4, -1.3, 0.9], "RPBE": [-4.0, -0.9, 1.2], "range": [3.6, 3.0, 2.5], "range_without_RPBE": [3.2, 2.6, 2.2]}}, "from_the_gas": {"about": "Of an ideal gas that is trapped at every collision, and then either leaves or takes this step, on 15 sites a nm².", "collisions_per_site_and_s_at_10_Pa": [15000.0, 13000.0, 12000.0], "log10_chance_per_collision": {"rev-vdW-DF2": [0.0, 0.0, 0.0], "r²SCAN+rVV10": [0.0, 0.0, 0.0], "optB88-vdW": [0.0, 0.0, 0.0], "RPBE": [-0.8, -1.3, -1.7], "range": [0.8, 1.3, 1.7], "range_without_RPBE": [0.0, 0.0, 0.0]}}}, "in_rev-vdW-DF2": {"apart": {"HCHO*": "C to 1 Si; O to 1 Si", "CH2*": "C to 2 Si", "O*": "O to 2 Si"}, "along_the_path": {"before": {"eV_against_the_top_on_the_structures_mesh": -0.82, "parting_C1–O4_Å": 1.45, "bonded": "C to 1 Si; O to 1 Si"}, "top": {"eV_against_the_top_on_the_structures_mesh": 0.0, "parting_C1–O4_Å": 1.98, "bonded": "C to 1 Si; O to 2 Si"}, "after": {"eV_against_the_top_on_the_structures_mesh": -1.63, "parting_C1–O4_Å": 4.48, "bonded": "C to 2 Si; O to 2 Si"}}, "at_the_top": {"bonds_to_the_slab_Å": {"C1–Si(s)": [1.87], "O4–Si(s)": [1.73, 1.86]}, "own_bonds_Å": {"C1–H2": 1.09, "C1–H3": 1.09}, "bader_charge_e": -1.91, "bader_charges_e": {"C1": -0.62, "H2": 0.06, "H3": 0.06, "O4": -1.42}, "work_function_eV": {"clean": 4.63, "with_it": 4.37}, "largest_move_of_a_slab_atom_Å": 0.51, "wavenumbers_cm-1": "433i 158 219 300 513 565 663 758 929 1332 3008 3107", "structure_Å": "C1 0.00 0.00 1.64; H2 0.90 0.45 2.06; H3 -0.60 -0.56 2.36; O4 0.90 -1.59 0.87; Si(s) -0.73 0.76 0.10; Si(s) -0.16 -2.05 -0.42; Si(s) 2.38 -2.34 0.04"}}, "notes": ["No barrier was sought between the gas and its adsorbed state."], "doubts": ["Some of these results are doubtful; see the notes after them."], "notes_on_the_results": {"doubts": ["CH2* moves distant atoms of the slab by up to 0.41 Å, so its energy may include a change of the face itself.", "O* moves distant atoms of the slab by up to 0.49 Å, so its energy may include a change of the face itself.", "The top moves distant atoms of the slab by up to 0.44 Å, so its energy may include a change of the face itself."]}, "run_times": ["a search for a fragment's poses with the learned potential PET-MAD (88 atoms): 256 s on 16 vCPUs (AMD EPYC).", "a search for a step's saddles with the learned potential PET-MAD (88 atoms): 698 s on 16 vCPUs (AMD EPYC).", "rev-vdW-DF2 search for a saddle and its ends in our DFT code, with the learned potential PET-MAD choosing the steps (88 atoms): 935 s on 16 vCPUs (AMD EPYC).", "rev-vdW-DF2 relaxation of a slab in our DFT code (84 atoms): 26 s on 16 vCPUs (AMD EPYC).", "rev-vdW-DF2 single point on a slab in our DFT code, with a search for lower electronic states, 3 runs (84 to 88 atoms): 16 to 272 s each on 16 vCPUs (AMD EPYC).", "r²SCAN+rVV10 single point on a slab in our DFT code, with a search for lower electronic states, 2 runs (84 to 88 atoms): 82 to 166 s each on 16 vCPUs (AMD EPYC).", "optB88-vdW single point on a slab in our DFT code, with a search for lower electronic states, 2 runs (84 to 88 atoms): 29 to 46 s each on 16 vCPUs (AMD EPYC).", "RPBE single point on a slab in our DFT code, with a search for lower electronic states, 2 runs (84 to 88 atoms): 19 to 59 s each on 16 vCPUs (AMD EPYC, Intel Xeon).", "searches for saddles and their ends with a learned potential, and not DFT (88 atoms): 31 s on one shared H100.", "rev-vdW-DF2 force constants of an adsorbate by finite differences in our DFT code (88 atoms): 391 s on 16 vCPUs (AMD EPYC)."]}